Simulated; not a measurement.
{"title": "HF breaking the Si–Si back bond of (*Si)₂SiBr₂, on Si(100)-(2×1), with one Br on each dimer atom (after 1 Br₂)", "sort": "cleavage of a back bond", "process": "chemical etching, by neutral molecules or atoms in a vacuum, with no ions, light or solvent", "equation": "(*Si)₂SiBr₂ + HF(g) → (*Si)SiBr₂F + *SiH", "notation": "A star marks an atom that is bound to the rest of the solid, a dot a dangling bond, and (g) one molecule or atom in the gas.", "surface": "Si(100)-(2×1), with one Br on each dimer atom. The surface had already been through (*Si)₂(*SiBr)SiBr + Br₂(g) → (*Si)₂SiBr₂ + *SiBr₂. Each earlier step gave the lowest such product that a search found, whatever its barrier. Br82 also leans on Si49, at 2.5 Å, which the site's formula leaves out.", "molecules": ["HF, hydrogen fluoride"], "series": [{"series": "A molecule breaks one of a surface atom's bonds (the proton's relay: none; the surface: Si(100)-(2×1), with one Br on each dimer atom; the site: 1; the bond: to *Si (a back bond); the atom's end groups: Br₂; the atom's bonds to the solid: 2; the earlier steps: 1 × Br₂)", "what_changes": "the etchant", "here": "HF"}, {"series": "A molecule breaks one of a surface atom's bonds (the etchant: HF; the proton's relay: none; the atom's end groups: Br₂; the atom's bonds to the solid: 2; the earlier steps: 1 × Br₂; the kind of bond: one to the solid)", "what_changes": "the surface and its site", "here": "Si(100)-(2×1), with one Br on each dimer atom; site 1; (*Si)₂SiBr₂; bond to *Si (a back bond)"}, {"series": "A molecule breaks one of a surface atom's bonds (the etchant: HF; the proton's relay: none; the surface: Si(100)-(2×1), with one Br on each dimer atom; the site: 1; the atom's end groups at first: Br; the kind of bond: one to the solid; the earlier steps' gas: Br₂)", "what_changes": "the number of earlier steps on that atom", "here": "1, (*Si)₂SiBr₂, bond to *Si (a back bond)"}], "method": {"slab": "The slab was cut from the bulk crystal, with 7 atomic layers and an H-capped back. The lowest 2 layers and their H are held. For this record DFT relaxed all but the 32 held atoms of the slab's 82 (Si₅₆H₁₆Br₁₀), in a periodic cell of 10.87 by 10.87 Å at 90° (1.18 nm²) that is 27.5 Å high. The cell's sides and the held atoms' places were set beforehand, with our DFT code, another plane-wave PAW code.", "dft": "Plane-wave PAW DFT in VASP 6.6.1, with a cutoff of 500 eV, a 2×2 mesh of k-points shifted from Γ by 0.5 and 0.5 of a step, Gaussian smearing of 0.01 eV and a dipole correction. Each gas is one molecule in a box, at the same cutoff. The PAW datasets are VASP's Br_GW, F_GW_new, H_GW and Si, whose projectors are applied in real space on slabs. Structures were converged on r²SCAN+rVV10's own forces, to 0.03 eV/Å unless a doubt says otherwise, by our optimiser, in which a learned potential only chooses the next point. A few later relaxations took BFGS steps instead. Each energy is then a single point from a fresh start, with its total moment held at a whole number. Where a closed shell on a slab had orbitals that polarise easily, or a narrow gap, a start with opposed moments was tried too, and a triplet if that won, if the gap was narrow or, in r²SCAN+rVV10, if one atom had filled and empty levels close together. A molecule with a small gap was tried at other total moments. Other methods began from r²SCAN+rVV10's moments, and on a slab kept an open shell's total. The lowest state is given, and that search can miss a lower one. The values in HSE06-D3(BJ), rev-vdW-DF2 and RPBE are such single points on r²SCAN+rVV10's structures, and not those methods' own minima or saddles. RPBE has no dispersion term, so can put a state that dispersion binds, as it does a large adsorbed molecule, far too high. Short launches in RPBE start each run, seed its spins, and print the charges of r²SCAN+rVV10's orbitals, which they then hold still. Their energies and forces, of which VASP can warn, aren't used. HSE06's exact exchange is on VASP's coarser grid (PRECFOCK = Fast), which by an estimate puts about 1% of such cases off by 0.02 to 0.05 eV, or over 10% of a small value.", "search": "Paths were searched with the potential PET-MAD (PET-MAD-S 1.6, learned from r²SCAN without spin), with D3(BJ) added. From 2 choices of reacting atoms it relaxed 112 poses with the bonds half made, tried to climb from 17 of them to saddles, and drove the bonds from 26 other starts, and found 6 paths, repeats included. One of the lowest paths was then tried in DFT. Each saddle has a negative curvature in DFT, and was followed down on both sides. A lower path, or another reaction altogether, may exist. Any barrier between the gas and the path's start wasn't searched for in DFT. Beside those counts, a second search from 40 new starts, with another learned potential, offered DFT no further path. The lowest product was also sought by a second search, from new starts. DFT also relaxed an adsorbed form that was built from a like step's. That gave the adsorbed complex.", "zero_point_terms": "They are harmonic, from the vibrations of 11 atoms at and around the reacting bonds, with all the others held. DFT's are from central differences of 0.03 Å, which soften the turning of an X–H, so that a free H₂'s or HF's reads up to about 200i cm⁻¹. "}, "known_errors": ["Where 17 saddles from the same search were set against experiments, mostly for small molecules on silicon and metals, r²SCAN+rVV10's energy from the gas was off by 0.38 eV on average (70% of their mean size), and too low in 16. Against seven measured activation energies of eliminations from silanes, halodisilanes and germanes in the gas, r²SCAN+rVV10 with zero-point terms was off by 0.18 eV on average (8%), and missed our mark on the changes between like reactions (0.28 eV off, or about 100% of their mean size). On those molecules ωB97M-V (7%) and CCSD(T) (5%) met our marks. The highest step of one atom's removal didn't predict the measured activation energies of eight whole etches of Si and SiO₂, and missed our mark. Three of those, all by halogens or their atoms, had a stage for which no path to a stable product was found, and the other five were off by 0.8 eV on average (about 80%). These checks, and any counts of repeated searches, are from calculations in our DFT code, another code. The quickest 26 of 28 steps that were searched afresh in both codes had the same sort of outcome, though in one a search found only a part of the path. Their r²SCAN+rVV10 barriers and other energies differed by a mean 0.018 eV (under 2%), and by at most 0.05 eV but for two reaction energies (0.13 and 0.28 eV), whose searches probably found different products. The other 2 weren't compared.", "In a random 44 steps with a whole barrier, a harder search from another seed moved that by a mean 0.04 eV (3%), and lowered no highest saddle by over 0.05 eV, but in two it found only a barrier 0.3 or 0.5 eV (5 or 48%) higher. Of eight with a partial or stray path, it lowered one by 1.05 eV (75% of those barriers' mean). Of 11 with no barrier, it gave a saddle in one. ", "Energies are electronic ones, extrapolated to no smearing, with no zero-point, thermal or entropy terms and no spin–orbit coupling. They hold for this slab and coverage, and the slab's size wasn't varied for this case.", "A surface that earlier steps prepared may not be in its lowest form. "], "doubts": ["Some of these results are doubtful; see the notes after them."], "reacting_bonds": {"mechanism_searched": "The reacting Si atom gains F, and the Si atom from which it parts gains H.", "site_and_mechanism": "directly", "bonds_to_form": ["Si49–F83", "Si48–H84"], "bonds_to_break": ["F83–H84", "Si49–Si48"]}, "outcome": "One saddle was found on the path.", "values": [{"quantity": "barrier", "definition": "The energy of the saddle less that of the adsorbed complex. The path itself starts 0.06 eV above the latter, and no barrier between those two was calculated.", "eV": {"r²SCAN+rVV10": 1.78, "HSE06-D3(BJ)": 1.94, "rev-vdW-DF2": 1.74, "RPBE": 2.09}, "agreement": "The slab's 3 methods with dispersion span 0.20 eV, or 11% of r²SCAN+rVV10's value.", "zero_point_term_to_add_eV": {"r²SCAN+rVV10": -0.11}}, {"quantity": "saddle's energy from the gas", "definition": "The energy of the saddle less that of the reactants apart. It's negative where the saddle lies below the gas's level.", "eV": {"r²SCAN+rVV10": 1.52, "HSE06-D3(BJ)": 1.72, "rev-vdW-DF2": 1.51, "RPBE": 2.04}, "agreement": "The slab's 3 methods with dispersion agree on the sign, and span 0.21 eV, or 14% of r²SCAN+rVV10's value. RPBE, without dispersion, has the same sign as r²SCAN+rVV10.", "zero_point_term_to_add_eV": {"r²SCAN+rVV10": -0.06}}, {"quantity": "reverse barrier", "definition": "The energy of the saddle less that of the path's end.", "eV": {"r²SCAN+rVV10": 2.27, "HSE06-D3(BJ)": 2.25, "rev-vdW-DF2": 2.11, "RPBE": 2.17}, "agreement": "The slab's 3 methods with dispersion span 0.16 eV, or 7% of r²SCAN+rVV10's value.", "zero_point_term_to_add_eV": {"r²SCAN+rVV10": -0.11}}, {"quantity": "adsorption energy", "definition": "The energy of the adsorbed complex less that of the reactants apart. It's negative where the gas binds, before it reacts. Only places near the reacting sites were searched.", "eV": {"r²SCAN+rVV10": -0.27, "HSE06-D3(BJ)": -0.22, "rev-vdW-DF2": -0.23, "RPBE": -0.05}, "agreement": "The slab's 3 methods with dispersion agree on the sign, and span 0.05 eV, or 19% of r²SCAN+rVV10's value. RPBE, without dispersion, has the same sign as r²SCAN+rVV10.", "zero_point_term_to_add_eV": {"r²SCAN+rVV10": 0.05}}, {"quantity": "reaction energy", "definition": "The energy of the path's end less that of the reactants apart. It's negative where the step releases energy. The product is the minimum in which this path ends, and may not be the lowest.", "eV": {"r²SCAN+rVV10": -0.75, "HSE06-D3(BJ)": -0.53, "rev-vdW-DF2": -0.6, "RPBE": -0.13}, "agreement": "The slab's 3 methods with dispersion agree on the sign, and span 0.22 eV, or 29% of r²SCAN+rVV10's value. RPBE, without dispersion, has the same sign as r²SCAN+rVV10.", "zero_point_term_to_add_eV": {"r²SCAN+rVV10": 0.05}}, {"quantity": "reaction energy to the lowest product found", "definition": "The same equation's energy, to the lowest product of a separate search over sites and conformers, which a learned potential proposed and DFT relaxed. No path to that product was calculated. This case's series take this value. Its route or site: directly. In it Si41 is bonded to H84, Si50, Si37 and Si34; Si49 is bonded to F83, Br73, Br81 and Si48; F83 is bonded to Si49; H84 is bonded to Si41.", "eV": {"r²SCAN+rVV10": -1.69, "HSE06-D3(BJ)": -1.41, "rev-vdW-DF2": -1.41, "RPBE": -0.97}, "agreement": "The slab's 3 methods with dispersion agree on the sign, and span 0.28 eV, or 17% of r²SCAN+rVV10's value. RPBE, without dispersion, has the same sign as r²SCAN+rVV10."}], "rate_constants": {"about": "log₁₀ of rates in s⁻¹ over one saddle at one site, by harmonic transition-state theory. Each takes its method's energies, and r²SCAN+rVV10's quantum vibrations of the atoms that the zero-point terms cover, with those under 50 cm⁻¹ raised to that. The spread is that of the methods with dispersion. It isn't the whole error, since tunnelling, other paths, anharmonic motion and the other atoms' entropy are left out. None is given where a barrier is too low for the theory, or from a molecule that the method binds by under 3kT. They haven't been checked against measurements, and aren't rates of growth or etching.", "tables": [{"of": "From the gas over the saddle. It's for a free site and an ideal gas at 1 Torr, and holds while adsorbed molecules mostly desorb again. None is given where they would mostly fill the site.", "rates": [{"celsius": 25, "log10_per_second": {"r²SCAN+rVV10": -22.0, "HSE06-D3(BJ)": -25.5, "rev-vdW-DF2": -21.8, "RPBE": -30.8}, "spread_in_decades": 3.7}, {"celsius": 250, "log10_per_second": {"r²SCAN+rVV10": -11.6, "HSE06-D3(BJ)": -13.5, "rev-vdW-DF2": -11.5, "RPBE": -16.6}, "spread_in_decades": 2.0}, {"celsius": 600, "log10_per_second": {"r²SCAN+rVV10": -5.9, "HSE06-D3(BJ)": -7.1, "rev-vdW-DF2": -5.8, "RPBE": -8.9}, "spread_in_decades": 1.3}]}, {"of": "From the adsorbed complex over the saddle. The molecule can desorb instead, so this doesn't rank gases by how readily they react.", "rates": [{"celsius": 25, "log10_per_second": {"r²SCAN+rVV10": -16.7, "HSE06-D3(BJ)": -19.3, "rev-vdW-DF2": -15.9, "RPBE": null}, "spread_in_decades": 3.4}, {"celsius": 250, "log10_per_second": {"r²SCAN+rVV10": -4.7, "HSE06-D3(BJ)": -6.2, "rev-vdW-DF2": -4.2, "RPBE": null}, "spread_in_decades": 2.0}]}, {"of": "Backwards from the path's end over the saddle.", "rates": [{"celsius": 25, "log10_per_second": {"r²SCAN+rVV10": -23.9, "HSE06-D3(BJ)": -23.6, "rev-vdW-DF2": -21.1, "RPBE": -22.2}, "spread_in_decades": 2.8}, {"celsius": 250, "log10_per_second": {"r²SCAN+rVV10": -8.0, "HSE06-D3(BJ)": -7.8, "rev-vdW-DF2": -6.4, "RPBE": -7.0}, "spread_in_decades": 1.6}, {"celsius": 600, "log10_per_second": {"r²SCAN+rVV10": 0.6, "HSE06-D3(BJ)": 0.7, "rev-vdW-DF2": 1.5, "RPBE": 1.1}, "spread_in_decades": 0.9}]}]}, "states": {"about": "All of these are r²SCAN+rVV10's, unless a key names another method. An atom's number is its place in the cell, and a bonded neighbour is any atom within about 1.3 times the sum of the covalent radii, which at a saddle can be a mere contact. Energies count from the surface before the step, with any arriving gas far away. An imaginary wavenumber is from DFT's curvature along a direction that the optimiser's model gave, so its size is roughly a lower limit. Stiff vibrations are the harmonic ones above 1300 cm⁻¹, of the atoms around the reacting bonds alone. A slab's gap and edges are those of the whole thin slab at its k-points, surface states and underside included, so they aren't the material's own. Those points omit Γ, so they can overstate even the slab's gap, and serve only to compare states. Where a molecule has no bound empty level, its LUMO is a state of its box. The dipole is the whole cell's, and is positive where its positive end is on top. Bader's charges are left out where their basins were doubtful, and on a slab with covalent bonds between like atoms, where their signs can mislead. Hirshfeld's are on another scale, and are usually several times smaller. ", "in_order": [{"state": "the surface before the step", "is": "a minimum", "lengths_Å": {"Si49–Si48": 2.4}, "bonded_neighbours_Å": {"Si48": "Si36 2.35, Si56 2.37, Si33 2.39, Si49 2.40", "Si49": "Br81 2.32, Br73 2.36, Br82 2.54, Si48 2.40, Si41 2.44"}, "hirshfeld_charges_e": {"Si48": -0.03, "Si49": 0.15}, "gap_eV": {"r²SCAN+rVV10": 1.41, "HSE06-D3(BJ)": 1.85}, "band_edges_from_the_vacuum_eV": {"r²SCAN+rVV10": {"highest_filled": -5.82, "lowest_empty": -4.41}, "HSE06-D3(BJ)": {"highest_filled": -6.13, "lowest_empty": -4.28}}, "dipole_e_Å": -0.46}, {"state": "the arriving gas", "is": "a molecule of HF", "lengths_Å": {"F83–H84": 0.92}, "stiff_vibrations_per_cm": [4055], "bonded_neighbours_Å": {"F83": "H84 0.92", "H84": "F83 0.92"}, "hirshfeld_charges_e": {"F83": -0.22, "H84": 0.22}, "homo_lumo_gap_eV": {"r²SCAN+rVV10": 9.72, "HSE06-D3(BJ)": 10.73}}, {"state": "the adsorbed complex", "is": "a minimum off the path, the lowest that was found with the gas whole, which may lie at another site", "energy_eV": -0.27, "lengths_Å": {"F83–H84": 0.94, "H84–Br81": 2.3, "F83–Br81": 3.2}, "stiff_vibrations_per_cm": [3705], "bonded_neighbours_Å": {"Br81": "Si49 2.38", "F83": "H84 0.94", "H84": "F83 0.94"}, "hirshfeld_charges_e": {"Br81": -0.1, "F83": -0.24, "H84": 0.12}, "gap_eV": {"r²SCAN+rVV10": 1.42, "HSE06-D3(BJ)": 1.86}, "dipole_e_Å": -0.67}, {"state": "the path's start", "is": "a minimum", "energy_eV": -0.21, "lengths_Å": {"Si49–F83": 4.34, "Si48–H84": 4.85, "F83–H84": 0.93, "Si49–Si48": 2.4}}, {"state": "the saddle", "is": "a saddle", "energy_eV": 1.52, "lengths_Å": {"Si49–F83": 1.89, "Si48–H84": 1.86, "F83–H84": 1.12, "Si49–Si48": 2.69}, "angles_deg": {"H84–F83–Si49": 80, "Si48–Si49–F83": 77, "F83–H84–Si48": 154, "Si49–Si48–H84": 49}, "imaginary_wavenumber_per_cm": 777, "stiff_vibrations_per_cm": [1372], "bonded_neighbours_Å": {"Si48": "H84 1.86, Si36 2.34, Si33 2.39, Si56 2.40, Si49 2.69", "Si49": "F83 1.89, Br81 2.29, Br73 2.29, Br82 2.77, Si41 2.54, Si48 2.69", "F83": "H84 1.12, Si49 1.89", "H84": "F83 1.12, Si48 1.86"}, "hirshfeld_charges_e": {"Si48": -0.04, "Si49": 0.2, "F83": -0.1, "H84": 0.05}, "gap_eV": {"r²SCAN+rVV10": 1.29, "HSE06-D3(BJ)": 1.7}, "dipole_e_Å": -0.5}, {"state": "the path's end", "is": "a minimum", "energy_eV": -0.75, "lengths_Å": {"Si49–F83": 1.62, "Si48–H84": 1.5, "F83–H84": 2.36, "Si49–Si48": 3.32}, "stiff_vibrations_per_cm": [2044], "bonded_neighbours_Å": {"Si48": "H84 1.50, Si36 2.32, Si33 2.33, Si56 2.37", "Si49": "F83 1.62, Br81 2.23, Br73 2.25, Br82 2.86, Si41 2.53", "F83": "Si49 1.62", "H84": "Si48 1.50"}, "hirshfeld_charges_e": {"Si48": 0.03, "Si49": 0.27, "F83": -0.17, "H84": -0.1}, "gap_eV": {"r²SCAN+rVV10": 1.63, "HSE06-D3(BJ)": 2.08}, "dipole_e_Å": -0.46}]}, "structures": {"about": "Positions in Å of the reacting groups and the atoms that hold them, with the vacuum along +z. The minima and saddles are r²SCAN+rVV10's. The slab is periodic in its plane, so two bonded atoms may be printed a cell apart.", "the path's start": "Si33 0.00 5.40 12.49; Si36 2.72 2.75 12.22; Si41 4.03 6.78 13.86; Si48 1.46 4.00 13.77; Si49 2.52 5.52 15.29; Si56 0.57 2.13 14.92; Br73 0.28 5.48 16.08; Br81 3.09 6.64 17.22; Br82 3.94 3.74 16.35; F83 2.49 3.33 19.04; H84 1.81 2.98 18.50", "the saddle": "Si33 0.01 5.43 12.48; Si36 2.69 2.73 12.21; Si41 3.96 6.71 13.97; Si48 1.43 3.98 13.74; Si49 2.52 5.49 15.67; Si56 0.42 2.10 14.85; Br73 0.26 5.63 15.98; Br81 2.92 6.42 17.73; Br82 4.99 4.45 16.36; F83 2.37 3.79 16.49; H84 2.03 3.55 15.45", "the path's end": "Si33 -0.07 5.46 12.34; Si36 2.68 2.69 12.12; Si41 4.06 6.69 14.05; Si48 1.30 3.96 13.48; Si49 2.83 5.56 15.95; Si56 0.52 2.23 14.89; Br73 0.60 5.72 15.78; Br81 3.00 6.31 18.04; Br82 5.35 4.42 16.66; F83 2.76 3.94 16.03; H84 2.45 4.84 13.87"}, "notes_on_the_results": {"doubts": ["The layer is crowded, with a Br of the reacting atom 3.16 Å from another atom's, and the energies include that strain or its relief.", "Before the step Br82 bridges the reacting atom and another, which the site's formula doesn't show."]}, "run_times": ["search for the lowest product with the learned potential PET-MAD and D3(BJ), 2 runs (82 to 84 atoms): 201 to 259 s each on 16 vCPUs (AMD EPYC).", "r²SCAN+rVV10 relaxation in VASP, with the learned potential PET-MAD choosing the steps (80 atoms): 631 s on 16 vCPUs (AMD EPYC).", "r²SCAN+rVV10 single point in VASP, after a rough start in RPBE, 15 runs (80 to 84 atoms): 224 to 437 s each on 32 vCPUs (AMD EPYC, Intel Xeon).", "r²SCAN+rVV10 relaxation of a molecule in VASP, with the learned potential PET-MAD choosing the steps, 2 runs (2 atoms): 112 to 223 s each on 8 vCPUs (AMD EPYC).", "r²SCAN+rVV10 single point of a molecule in VASP, after a rough start in RPBE, 2 runs (2 atoms): 94 to 199 s each on 8 vCPUs (AMD EPYC).", "r²SCAN+rVV10 relaxation in VASP, with the learned potential PET-MAD choosing the steps, 10 runs (82 to 84 atoms): 396 to 744 s each on 32 vCPUs (AMD EPYC, Intel Xeon).", "relaxations with the learned potential PET-MAD and D3(BJ) (82 atoms): 202 s on 8 vCPUs (AMD EPYC).", "search for the step's paths with the learned potential PET-MAD and D3(BJ) (84 atoms): 4,322 s on 16 vCPUs (AMD EPYC).", "starts for a second search with the learned potential PET-MAD and D3(BJ) (84 atoms): 176 s on 8 vCPUs (Intel Xeon).", "searches for saddles and their ends with a learned potential, and not DFT (84 atoms): 71 s on one shared H100.", "r²SCAN+rVV10 search for saddles and their ends in VASP, with the learned potential PET-MAD choosing the steps (84 atoms): 8,018 s on 32 vCPUs (Intel Xeon).", "r²SCAN+rVV10 relaxation in VASP, by BFGS steps (84 atoms): 938 s on 32 vCPUs (Intel Xeon).", "first guesses at the step's saddles with the learned potential PET-MAD and D3(BJ) (84 atoms): 213 s on 16 vCPUs (Intel Xeon).", "relaxations with a learned potential, and not DFT (84 atoms): 14 s on one shared H100.", "checks of the proposed structures with the learned potential PET-MAD and D3(BJ) (84 atoms): 14 s on 8 vCPUs (AMD EPYC).", "rev-vdW-DF2 single point in VASP, after a rough start in RPBE, 5 runs (82 to 84 atoms): 294 to 820 s each on 16 vCPUs (AMD EPYC, Intel Xeon).", "RPBE single point in VASP, after a rough start in RPBE, 5 runs (82 to 84 atoms): 174 to 590 s each on 16 vCPUs (AMD EPYC, Intel Xeon).", "HSE06-D3(BJ) single point in VASP, after a rough start in RPBE, 5 runs (82 to 84 atoms): 801 to 1,427 s each on 32 vCPUs (AMD EPYC, Intel Xeon).", "rev-vdW-DF2 single point of a molecule in VASP, after a rough start in RPBE (2 atoms): 34 s on 8 vCPUs (AMD EPYC).", "RPBE single point of a molecule in VASP, after a rough start in RPBE (2 atoms): 20 s on 8 vCPUs (AMD EPYC).", "HSE06-D3(BJ) single point of a molecule in VASP, after a rough start in RPBE (2 atoms): 30 s on 8 vCPUs (AMD EPYC).", "r²SCAN+rVV10 force constants by finite differences in VASP, 4 runs (82 to 84 atoms): 4,438 to 8,116 s each on 32 vCPUs (AMD EPYC, Intel Xeon).", "r²SCAN+rVV10 force constants by finite differences in VASP (2 atoms): 263 s on 8 vCPUs (AMD EPYC)."]}